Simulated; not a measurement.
{"formula": "WCl5", "space_group": "C2/m", "property": "electric field gradients and quadrupole couplings", "method": {"name": "r²SCAN+U+rVV10 (U = 3 eV on W)", "program": "dft", "known_error": "In our tests on 74 crystals, none a known magnet or with a U, 83 quadrupole couplings lay typically 10% from the measured ones, but small ones can be far off, and in four salts with nearly degenerate d orbitals Fe's Mössbauer splittings were mostly 1.6 to 3 times too large."}, "notes": ["The gradients are for atoms at rest. Vzz is the tensor's principal value of largest size. A coupling is the size of eQVzz/h, for the isotope's tabulated quadrupole moment Q (Stone, IAEA, INDC(NDS)-0833, 2021). A site's number counts its element's sites in the structure's order.", "Spin–orbit coupling is left out, which can move the gradients at and beside W. In our tests it moved some heavy elements' by next to nothing, and Bi's in Bi₂Se₃ by over half.", "We haven't compared a gradient at W1 and W2 with measurement, so the known error doesn't cover it.", "The gradients are those of the magnetic state, whose order, uneven filling of the orbitals or slight distortion can give a site a gradient or an asymmetry that the structure's symmetry forbids. Where it makes a site's atoms differ, the largest is given. An NQR line leaves out the hyperfine field of that order, which would split it.", "The remaining notes are on the crystal's structure and ground state.", "The magnetic orders were compared without spin–orbit coupling, which is strong on W, and can change which is lowest.", "r²SCAN+U+rVV10 can choose the wrong magnetic order, or give one to a crystal that really has none.", "A U can give moments to a compound with one d electron that really has none, as it does the metal SrVO₃, and VO₂, whose ions really pair."], "caution": "The crystal's structure or ground state is in some doubt; see the notes after the results.", "structure": {"cell": {"a": 17.27, "b": 17.712, "c": 6.023, "beta": 95.94}, "sites": [["W", "4g", 0, 0.1076, 0], ["W", "8j", 0.1666, 0.3924, 0.5641], ["Cl", "4i", 0.078, 0, 0.859], ["Cl", "4i", 0.2573, 0, 0.2434], ["Cl", "4i", 0.4096, 0, 0.628], ["Cl", "8j", 0.078, 0.0949, 0.3245], ["Cl", "8j", 0.0787, 0.1943, 0.8591], ["Cl", "8j", 0.0859, 0.4049, 0.836], ["Cl", "8j", 0.0899, 0.3056, 0.37], ["Cl", "8j", 0.2438, 0.3058, 0.7578], ["Cl", "8j", 0.2475, 0.4052, 0.2927]], "relaxed_in": "r²SCAN+U+rVV10 (U = 3 eV on W)", "starting_structure": "a calculated one from the Materials Project"}, "values": {"sites": {"W1": {"Vzz_1e21_V_per_m2": 3.26, "asymmetry": 0.69}, "W2": {"Vzz_1e21_V_per_m2": 3.81, "asymmetry": 0.73}, "Cl1": {"Vzz_1e21_V_per_m2": -13.3, "asymmetry": 0.52, "Vzz_axis": "at 90° to its shortest bond (to W)", "isotope": "35Cl", "quadrupole_coupling_size_MHz": 26.4, "highest_NQR_line_MHz": 13.8}, "Cl2": {"Vzz_1e21_V_per_m2": -13.4, "asymmetry": 0.52, "Vzz_axis": "at 90° to its shortest bond (to W)", "isotope": "35Cl", "quadrupole_coupling_size_MHz": 26.5, "highest_NQR_line_MHz": 13.8}, "Cl3": {"Vzz_1e21_V_per_m2": -13.3, "asymmetry": 0.53, "Vzz_axis": "at 90° to its shortest bond (to W)", "isotope": "35Cl", "quadrupole_coupling_size_MHz": 26.3, "highest_NQR_line_MHz": 13.7}, "Cl4": {"Vzz_1e21_V_per_m2": 9.61, "asymmetry": 0.11, "Vzz_axis": "towards a neighbouring W", "isotope": "35Cl", "quadrupole_coupling_size_MHz": 19.0, "highest_NQR_line_MHz": 9.51}, "Cl5": {"Vzz_1e21_V_per_m2": 13.6, "asymmetry": 0.62, "Vzz_axis": "towards a neighbouring W", "isotope": "35Cl", "quadrupole_coupling_size_MHz": 26.9, "highest_NQR_line_MHz": 14.3}, "Cl6": {"Vzz_1e21_V_per_m2": 9.65, "asymmetry": 0.11, "Vzz_axis": "towards a neighbouring W", "isotope": "35Cl", "quadrupole_coupling_size_MHz": 19.1, "highest_NQR_line_MHz": 9.55}, "Cl7": {"Vzz_1e21_V_per_m2": 13.6, "asymmetry": 0.63, "Vzz_axis": "towards a neighbouring W", "isotope": "35Cl", "quadrupole_coupling_size_MHz": 26.8, "highest_NQR_line_MHz": 14.3}, "Cl8": {"Vzz_1e21_V_per_m2": 13.7, "asymmetry": 0.6, "Vzz_axis": "towards a neighbouring W", "isotope": "35Cl", "quadrupole_coupling_size_MHz": 27.0, "highest_NQR_line_MHz": 14.3}, "Cl9": {"Vzz_1e21_V_per_m2": 9.74, "asymmetry": 0.11, "Vzz_axis": "towards a neighbouring W", "isotope": "35Cl", "quadrupole_coupling_size_MHz": 19.2, "highest_NQR_line_MHz": 9.64}}}, "ground_state": {"method": "r²SCAN+U+rVV10", "program": "dft", "energy_above_hull_meV_per_atom": 0, "magnetic_order": "ferromagnetic"}, "notes_on_the_results": {"notes": ["By Löwdin's projections, Cl5's p orbital along the axis of Vzz holds 1.61 electrons, and the two across it 1.84 each on average; Cl7's p orbital along the axis of Vzz holds 1.61 electrons, and the two across it 1.84 each on average; Cl8's p orbital along the axis of Vzz holds 1.61 electrons, and the two across it 1.84 each on average. These counts move charge from anions to cations, so they compare only between sites with like neighbours, and to about 0.03 electron. In our tests such counts followed large changes of a gradient, but not always those of about 10%.", "The remaining notes are on the crystal's structure and ground state.", "The electrons with a U may settle in several states, and this is the lowest that a search found in this cell.", "A U works against bonds between atoms of Mo or W, and favours moments in their place. In this crystal, atoms of Mo or W have moments, and their polyhedra share edges or faces. Not all such neighbours really bond. But if these do, their moments, their couplings and the gap may be false, and a form with shorter bonds may be more stable.", "The gap in r²SCAN+U+rVV10 may be too narrow, but a U on Mo or W can also open a gap in a crystal that is really a metal."]}, "run_times": {"this_property": ["r²SCAN+U+rVV10 single point with electric field gradients (36 atoms, 48 k-points, spin-polarised): 86 s on 16 vCPUs (Intel Xeon).", "r²SCAN+U+rVV10 single point (36 atoms, 48 k-points, spin-polarised): 1.8 min on 16 vCPUs (Intel Xeon).", "Together these used 51 vCPU-minutes."]}}